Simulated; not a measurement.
{"formula": "Ta3PtN", "space_group": "Cmcm", "property": "plasma frequency and Fermi velocity", "method": {"name": "r²SCAN", "program": "The DFT code and BoltzTraP2 26.3.1", "known_error": "In our tests on 28 metals, its plasma frequencies missed the measured ones by 13% in the median and were mostly too high, most of all in the magnets Fe and FeSn, at 1.7 and 2.6 times the measured."}, "notes": ["BoltzTraP2 interpolated the bands from 684 irreducible k-points. The sums over the Fermi surface are at 300 K, without spin–orbit coupling. The plasma frequency is Drude's, unscreened. All electrons are taken to have one mean free path λ, which isn't calculated. Correlations that make electrons heavier are left out."], "values": {"plasma_frequency_eV": 3.45, "rms_fermi_velocity_1e5_m_per_s": 3.5, "resistivity_times_mean_free_path_1e-16_ohm_m2": 15.4, "lowest_plasma_frequency_eV": 2.98, "highest_plasma_frequency_eV": 4.14, "resistivity_times_mean_free_path_along_best_axis_1e-16_ohm_m2": 11.2, "resistivity_times_mean_free_path_along_worst_axis_1e-16_ohm_m2": 19.4}, "structure": {"cell": {"a": 3.148, "b": 10.832, "c": 8.624}, "sites": [["Ta", "4c", 0, 0.0349, 0.25], ["Ta", "8f", 0, 0.3693, 0.0407], ["Pt", "4c", 0, 0.7492, 0.25], ["N", "4a", 0, 0, 0]], "relaxed_in": "r²SCAN", "starting_structure": "a calculated one from the Alexandria database"}, "ground_state": {"method": "r²SCAN", "program": "dft", "energy_above_hull_meV_per_atom": 57, "magnetic_order": "none"}, "notes_on_the_results": {"notes": ["The plasma frequency is 4.14 eV along a, 3.11 along b and 2.98 along c, with a root mean square of 3.45. On their own k-mesh, these sums have 0.55 states per eV and atom at the Fermi level.", "The resistivity times λ is 11.2 × 10⁻¹⁶ Ω m² along a, 18.5 along c and 19.4 along b, with a harmonic mean of 15.4."]}, "run_times": {"this_property": ["r²SCAN single point with band energies, 5 runs (10 atoms, 324 k-points): from 9 s (bands at 114 k-points) to 22 s (bands at 684 k-points) on 16 vCPUs (AMD EPYC), summing to 78 s.", "BoltzTraP2, band interpolation and Boltzmann transport, 3 runs (10 atoms, 8 bands): from 4 s (114 irreducible k-points) to 6 s (684 irreducible k-points) on 4 vCPUs (AMD EPYC), summing to 16 s.", "Together these used 22 vCPU-minutes."]}}